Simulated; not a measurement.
{"formula": "CsNa2MoF6", "space_group": "P2_1/c", "property": "effective masses", "method": {"name": "r²SCAN+U without spin–orbit coupling or phonons, as the bare bands' conductivity masses, averaged over each edge's carriers at 300 K", "program": "The DFT code and BoltzTraP2 26.3.1"}, "notes": ["A carrier's mass is the harmonic mean over directions.", "The distance to the next band is the least at one k-point, among the states within 0.1 eV of the edge.", "A density-of-states mass is that of one band with both spins which would hold as many carriers.", "The moments are held in their order, which a real crystal may have lost at 300 K. Another order, even of nearly the same energy, can halve or double a heavy mass.", "Values are capped at 50 mₑ. A heavier mass is only rough, and the interpolation's noise can make it far too light.", "These masses can depend strongly on the U, and with the same U two codes differed by a quarter in one of our tests. Real carriers in such a crystal may hop as small polarons, which are left out.", "Coordinates of k are in the reciprocal axes of the conventional cell.", "The remaining notes are on the crystal's structure and ground state.", "The gap in r²SCAN+U may be too narrow, but a U on Mo or W can also open a gap in a crystal that is really a metal.", "r²SCAN+U can choose the wrong magnetic order, or give one to a crystal that really has none."], "caution": "Some of these results are doubtful; see the notes after them.", "values": {"electron_mass_mₑ": 0.58, "electron_masses_by_direction_mₑ": {"along b": 0.55, "at 7° from the normal to the ab plane": 0.57, "at 7° from a": 0.61}, "electron_density_of_states_mass_mₑ": 0.36, "effective_density_of_conduction_states_at_300_K_per_cm3": 5.5e+18, "conduction_bottom_at": "Γ", "distance_to_the_next_conduction_band_of_its_spin_eV": 1.05, "distance_to_the_conduction_bottom_of_the_other_spin_eV": 0.1, "hole_mass_mₑ": 41, "hole_masses_by_direction_mₑ": {"along b": 20, "at 2° from a": 46, "at 2° from the normal to the ab plane": "over 50"}, "hole_density_of_states_mass_mₑ": 15, "effective_density_of_valence_states_at_300_K_per_cm3": 1.4e+21, "valence_top_at": "zone-boundary point k = (0, 0.5, 0.5)", "distance_to_the_next_valence_band_of_its_spin_eV": 0.0, "distance_to_the_valence_top_of_the_other_spin_eV": "over 3"}, "structure": {"cell": {"a": 6.394, "b": 6.245, "c": 10.574, "beta": 126.53}, "sites": [["Cs", "2a", 0, 0, 0], ["Na", "4e", 0.3132, 0.034, 0.7894], ["Mo", "2d", 0.5, 0, 0.5], ["F", "4e", 0.1107, 0.5824, 0.8406], ["F", "4e", 0.4111, 0.1902, 0.015], ["F", "4e", 0.4854, 0.627, 0.1772]], "relaxed_in": "r²SCAN+U (U = 2.7 eV on Mo)", "starting_structure": "a calculated one from the Alexandria database"}, "ground_state": {"method": "r²SCAN+U", "program": "dft", "energy_above_hull_meV_per_atom": 59, "magnetic_order": "ferromagnetic", "kind_of_order_is_decided_in_this_method": false}, "notes_on_the_results": {"notes": ["Holes, whose edge lies at the zone-boundary point k = (0, 0.5, 0.5): 20.1 mₑ along b, 45.6 at 2° from a and 420 at 2° from the normal to the ab plane, with a harmonic mean of 40.5. Their density-of-states mass, that of one band with both spins which would hold as many carriers as all their valleys do, is 14.9 mₑ. Two bands of one spin meet at the edge, to within 5 meV. The other spin's edge lies about 3.14 eV lower.", "The remaining notes are on the crystal's structure and ground state.", "The magnetic order is undecided, since the lowest states are too close to rank with confidence.", "The gap depends on the order: in r²SCAN+U and on the same k-points, another state, with opposed spins and no net moment, has a gap that is 0.05 eV wider."], "on_the_method": {"known_error": "We have no test on magnets or on bands as narrow as its holes', whose masses depend strongly on the functional and the U, and whose real carriers often hop as small polarons."}}, "run_times": {"this_property": ["r²SCAN+U single point with band energies, 5 runs (20 atoms, 120 k-points, spin-polarised): from 22 s (bands at 48 k-points) to 77 s (bands at 320 k-points) on 16 vCPUs (Intel Xeon), summing to 3.9 min.", "BoltzTraP2, band interpolation and Boltzmann transport (20 atoms, 8 bands, 301 irreducible k-points): 6 s on 4 vCPUs (AMD EPYC).", "Together these used 63 vCPU-minutes."]}}